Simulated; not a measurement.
{"formula": "AgAuTe", "space_group": "F-43m", "property": "Mössbauer parameters", "of": {"nucleus": "197Au"}, "method": {"name": "r²SCAN", "program": "dft", "known_error": "In our tests on ten salts, and no alloy, its splittings missed the measured ones by 0.4 mm/s on average, and by as much where they were small."}, "notes": ["The parameters are for atoms at rest. They are calculated with harder PAW data than usual. Velocities are for the γ ray of 77.3 keV.", "The values leave out spin–orbit coupling.", "The remaining notes are on the crystal's structure and ground state.", "r²SCAN puts Cu's and Ag's filled d levels too high, so such a compound's gap is typically 0.6 to 1.1 eV too narrow, and can close."], "values": {"sites": {"Au": {"isomer_shift_mm_per_s": null, "quadrupole_splitting_mm_per_s": 0}}}, "structure": {"cell": {"a": 6.593}, "sites": [["Ag", "4a", 0, 0, 0], ["Au", "4c", 0.25, 0.25, 0.25], ["Te", "4b", 0.5, 0.5, 0.5]], "relaxed_in": "r²SCAN", "starting_structure": "a calculated one from the Alexandria database"}, "ground_state": {"method": "r²SCAN", "program": "dft", "energy_above_hull_meV_per_atom": 91, "magnetic_order": "none"}, "notes_on_the_results": {"notes": ["At Au the isomer shift comes out as +0.01 mm/s.", "By Löwdin's projections, Au's d orbitals hold 9.77 electrons. These counts move charge from anions to cations, so they compare only between sites with like neighbours, and to about 0.03 electron.", "The isomer shift is against a source in Pt, from the density at the nucleus by a straight line that is fitted to the measured shifts of 12 sites. It misses those by nearly a fifth of their range, so the shift isn't given as a value.", "The remaining notes are on the crystal's structure and ground state.", "Another structure of this formula, one from Alexandria in space group P2_1/c, lies 87 meV per atom below the crystal.", "Spin–orbit coupling takes the ground state's density of states at the Fermi level from 0.05 to 0.03 per eV per atom."]}, "run_times": {"this_property": ["r²SCAN single point with electric field gradients, 2 runs (3 atoms, 800 eV cutoff): 32 s (18×18×18 k-mesh) and 73 s (24×24×24 k-mesh) on 4 vCPUs (Intel Xeon).", "r²SCAN single point (3 atoms, 14×14×14 k-mesh): 23 s on 4 vCPUs (Intel Xeon).", "Together these used 8.5 vCPU-minutes."]}}